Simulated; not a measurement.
{"formula": "CaSeO4", "space_group": "I4_1/a", "property": "point defect", "of": {"defect": "O vacancy"}, "method": {"name": "r²SCAN supercell at one k-point, searched from several starting structures in PBEsol, corrected for its size, and set against HSE06's band edges", "program": "VASP 6.6.1, with our DFT code for the band edges and the permittivity, and pydefect 0.10.1 for the correction", "known_error": "Seven anion vacancies' levels were 0.6 eV from measured ones on average; formation energies were 0.5 eV off for Schottky and Frenkel pairs, nearly all in halides, and a like calculation of neutral oxygen vacancies was 0.8 eV off."}, "notes": ["Charges from +2 to 0 were calculated, in a supercell of 60 atoms whose images lie 9.9 Å apart. There, at one mean-value k-point, away from Γ, VASP relaxed five defect structures with PBEsol, and then, with r²SCAN, the best at each charge that the defect held. A relaxation stops, often at its first step in the second functional, once it is predicted to gain under 4 meV more in the first or 8 meV in the second, and that gain is counted. One that runs out of steps may have up to 50 meV left. The size correction (after Kumagai and Oba) uses a static permittivity of 8.7 to 10.1 by axis.", "The remaining notes are on the crystal's structure and ground state.", "The gap in r²SCAN is typically 20 to 30% too narrow, by our tests."], "caution": "Some of these results are doubtful; see the notes after them.", "structure": {"origin_choice": 2, "cell": {"a": 5.055, "c": 11.631}, "sites": [["Ca", "4a", 0, 0.25, 0.125], ["Se", "4b", 0, 0.25, 0.625], ["O", "16f", 0.1319, 0.009, 0.7014]], "relaxed_in": "r²SCAN", "starting_structure": "a calculated one from the Materials Project"}, "values": {"host_band_gap_eV": 5.78, "stable_charges": [2, 0], "further_charges_may_be_stable": true, "transition_levels": [{"charges": "+2/0", "above_valence_band_eV": 1.61, "below_conduction_band_eV": 4.17}], "formation_energy_with_fermi_level_at_valence_band_top_eV": {"+2": -2.61, "+1": -0.92, "0": 0.6}, "formation_energy_with_fermi_level_in_mid_gap_eV": 0.6, "growth_for_these_energies": {"chemical_potentials_from_elements_at_0_K_eV": {"O": -0.7}, "in_equilibrium_with": ["solid CaSeO₃ from the Materials Project"]}, "capture_of_a_carrier": {"charge_before": 2, "captures": "electron", "zero_phonon_line_eV": 4.08, "relaxation_energy_eV": 2.95, "mean_phonon_energy_meV": 41, "huang_rhys_factor": 71.4, "classical_barrier_to_nonradiative_capture_eV": 0.11, "emission_peak_if_radiative_eV": 1.13, "emission_width_at_300_K_eV": 1.01}}, "ground_state": {"method": "r²SCAN", "program": "our DFT code", "energy_above_hull_meV_per_atom": 0, "magnetic_order": "none"}, "notes_on_the_results": {"notes": ["Aligned by the mean electrostatic potential, HSE06's valence-band top lies 0.84 eV below r²SCAN's, and its conduction-band bottom 0.50 eV above r²SCAN's, whose gap is 4.44 eV with the supercell's settings. Unless it is said below, a deep level stays put while those edges move, so its depth changes by that edge's shift.", "The level (+2/0) takes more than one electron at once, but there the charge +1 lies 0.09 eV higher, so near that a negative U isn't shown.", "At a charge of +2, its nearest Se (at first 1.65 Å away) moves about 0.9 Å outwards. At a charge of 0, its nearest Se (at first 1.65 Å away) moves about 0.1 Å inwards.", "By these energies the crystal can't form from O₂ at 1000 K and 1 bar (−1.10 eV for O), so the growth that needs the least of that gas is taken, whether or not it is the best.", "At a charge of +2 the defect can capture an electron from the conduction-band bottom, which frees 4.08 eV. The atoms then move, by 8.4 amu^½ Å in mass-weighted distance, and give 2.95 eV to phonons, so the emission peaks at 1.13 eV. Of that relaxation, 0.33 eV is the correction for the cell's size, mostly for the ions' polarisation beyond it. The motion and its forces are only those within the cell. By the forces that set off that motion, the phonons' mean energy is 41 meV, and so the Huang–Rhys factor is 71. That makes the band 0.82 eV wide at half its height in the cold, and 1.01 eV at 300 K. The two states' parabolas cross 0.11 eV up, which is the classical barrier to capture without light. Any error in HSE06's gap passes into these energies. This capture is at the level (+2/+1), 1.69 eV above the valence-band top and 4.08 eV below the conduction-band bottom. That isn't among the levels above, since the state at a charge of +1 misses being stable by 0.09 eV where it comes nearest. In that state, with one unpaired electron and 84% of the atoms' spin on three O and one Se, its nearest Se (at first 1.65 Å away) moves about 0.1 Å outwards. Stiff modes rule the phonons' mean energy, so the Huang–Rhys factor is a lower bound. The electron is taken from its band's edge, though by this method it first traps itself in this crystal, by 1.21 eV, which would lower the zero-phonon line by as much. In our tests in GaN, this method's emission peaks were 0.15 to 0.9 eV too low.", "No run was made at a negative charge, since the search stops where PBEsol shows no level of the defect's own for more electrons, so such a state isn't ruled out.", "With the Fermi level less than 1.31 eV above the valence-band top its energy is below zero, so it would form until it had pushed the Fermi level back.", "HSE06 often makes so wide a gap too narrow, by a few tenths of an eV or, in the widest, by over 2 eV, so levels may lie further from one edge or both than is given, and one just inside the true gap may be missed. The edges' error also passes into the formation energies of charged states, and of those with a shallow or localised carrier.", "Another form of this crystal is 1 meV per atom lower, so this one may be unstable to a distortion that this supercell can't hold."]}, "run_times": {"this_property": ["Our DFT code, r²SCAN single point (12 atoms, 75 k-points): 6 s on 4 vCPUs (AMD EPYC).", "Our DFT code, HSE06 single point with band energies (12 atoms, 32 k-points, bands at 1 k-point): 21 s on 16 vCPUs (AMD EPYC).", "Our DFT code, r²SCAN single point with band energies (12 atoms, 128 k-points, bands at 4 k-points): 9 s on 4 vCPUs (AMD EPYC).", "Our DFT code, r²SCAN DFPT Γ-point phonons, permittivity and Born charges with their ground state (12 atoms, 75 k-points, further k-points of its own for the field's response): 24 s on 16 vCPUs (Intel Xeon).", "pydefect, finite-size charge corrections, 8 runs: 2 s each on 4 vCPUs (Intel Xeon), summing to 16 s.", "Its runs, timed or not, include those on the perfect crystal, and any on an element, but not those behind its hull of competing phases."]}}